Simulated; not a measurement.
{"step": "AlH(CH3)2* → Al(CH3)2* + H*", "covered_by": "Ir*, 16 in the cell, or 15.6 a nm²", "face": "IrAl(110)", "about": "Part of a network of reactions for the thermal atomic layer deposition of IrAl on itself. The slab was cut from the crystal at rev-vdW-DF2's lattice (a = 3.006 Å), and is 6.5 Å thick, with its lowest 50% of atoms held and Al and Ir outermost. In rev-vdW-DF2 it had the lowest surface energy, by only 1 to 3%, of 8 endings of 5 low-index faces that aren't polar, each in its smallest cell, at chemical potentials midway between those of the film's equilibria with its two neighbouring solids. In rev-vdW-DF2's tests of this slab with Cl, CO and an adatom, a finer k-mesh than the energies' moved an energy of adsorption by up to 0.04 eV (2.2%), a wider cell (where the site was the same) by 0.02 eV (1.0%), and more held layers by 0.08 eV (4.1%), where the percentages are of those energies' mean size.", "method": "Plane-wave PAW DFT in our DFT code. rev-vdW-DF2 made the structures and vibrations, from starts that learned potentials proposed, and r²SCAN+rVV10, optB88-vdW and RPBE are single points on those structures. optB88-vdW is close kin to rev-vdW-DF2, so their agreement shows little. RPBE has no dispersion, so it binds large fragments too weakly, to the slab and to each other. A star marks what is adsorbed. Energies are electronic, with no zero-point energy unless they say so. PET-MAD ran with D3 dispersion. The slab is Al32Ir32, with its lowest 32 atoms held, in a cell of 1.02 nm² by 27.5 Å, with a dipole correction. Its k-mesh is 2×2 shifted for structures and 3×3 for energies, which are extrapolated from a Gaussian smearing of 0.2 eV. Each energy had a search for lower electronic states. rev-vdW-DF2's also tested for a magnet, and the other methods have spin only where it found one. In a bond or a structure the slab's atoms are marked (s) and the layer's (l), and z is from the slab's highest atom under the layer alone. Atoms count as bonded within 1.22 times the sum of their covalent radii plus 0.1 Å, and hollows of different stacking aren't told apart. Wavenumbers are with the slab held still, so by the reduced mass the stretch of a bond to one of its atoms is too low, by up to about half where that atom is much the lighter. The layer is held still too, so the stretch of a heavy atom's bond to one of its light atoms can be several times too low. The layer serves as the surface. Its atoms stay near their places in the lowest arrangement found in which all touch the slab, and none of the slab's moves by over about 1.8 Å. Each energy is taken against that layer alone. Whatever the equation names is added to the whole layer. Whether such a layer would form, or last at a process's temperature, isn't tested here. Each reactant and product is at its lowest found, in a cell of its own with the whole layer.", "the_layer_alone_in_rev-vdW-DF2": {"copies_by_their_bonds": {"Ir to 1 Al and 2 Ir": 4, "Ir to 2 Al and 2 Ir": 4, "Ir to 2 Al and 1 Ir": 4, "Ir to 1 Al and 1 Ir": 4}, "contacts_of_bonding_length_between_copies": {"Ir–Ir": 44}}, "search": "The learned potential PET-MAD began 18 scans and 40 guesses with the bonds half made, and refined the lowest. DFT tried 3 of its lowest paths, and a lower one may exist. Moves between sites are taken to be faster than the step.", "known_errors": ["Against 15 barriers of small molecules on Ru, Rh, Ir and NiAl, derived from measurements (three are those of functionals that match molecular beams, one of them RPBE), the mean absolute error was 0.41 eV (46% of the mean size) in rev-vdW-DF2, 0.50 (55%) in r²SCAN+rVV10, 0.35 (39%) in optB88-vdW and 0.16 (18%) in RPBE. On average rev-vdW-DF2 put the 7 from the gas 0.56 eV (77%) too low, the 5 splittings on the surface 0.29 eV (31%) too low and the 3 recombinations 0.28 eV (22%) too high. In rev-vdW-DF2, 29 differences between them of over 0.2 eV (0.87 on average) were 58% off, and 86% had the right sign. So rev-vdW-DF2 missed our pass mark (0.2 eV and 25%, with differences under 50% off and 85% right in sign). RPBE met it. Trends between faces are barely tested. No measured case had a halogen, a precursor or a large ligand, or was on Mo or a silicide.", "In all 26 whole reactions that were checked against tabulated enthalpies (of metal halides, carbonyls and RuO₄), all four methods put the way from the gaseous precursor to the film too far uphill, by a mean 1.6 to 1.9 eV a molecule (47% to 57% of the mean size). Their spread doesn't show this error, and how it's shared among the steps is unknown.", "That check is of clean faces. Among spectators only two values were checked, water's binding among O on Ru and CO's barrier to burning among O on Rh (with 0.44 of a layer, against the measured 0.5), and the mean absolute error was 0.18 eV (20% of the mean size) in rev-vdW-DF2, 0.33 (37%) in r²SCAN+rVV10, 0.18 (21%) in optB88-vdW and 0.27 (30%) in RPBE. These are too few for a pass.", "A lower arrangement may exist. A fragment that is no step's reactant has seldom had such a start.", "Of 161 random states and tops on covered faces, a search twice as long from another seed found one lower by over 0.1 eV for 29 (18%), by 1.12 eV at most, and only a higher one for 25. It found one for 1 of the 2 that had none.", "In 14 random cases with no spin in the narrower cells, VASP's r²SCAN+rVV10 gave the saddles' heights over their two ends within 0.008 eV of this program's on average (1.0% of their mean size), and 0.04 eV at worst."], "outcome": "The top is a saddle that was converged on DFT's forces, with a negative curvature along its mode. DFT relaxations from its two sides gave the structures before and after it. Those could stop at 0.05 eV/Å, so either may be a shelf and no true minimum.", "top_above_the_reactants_eV": {"covered": {"rev-vdW-DF2": 0.42, "r²SCAN+rVV10": 0.51, "optB88-vdW": 0.44, "RPBE": 0.43, "range": "0.09 eV, 20% of their mean size (0.09 eV without RPBE)"}}, "top_above_the_free_molecule_eV": {"covered": {"rev-vdW-DF2": -2.92, "r²SCAN+rVV10": -3.26, "optB88-vdW": -2.86, "RPBE": -1.98, "range": "1.28 eV, 46% of their mean size (0.40 eV without RPBE)", "signs": "agree"}, "clean": {"rev-vdW-DF2": -2.55, "r²SCAN+rVV10": -2.89, "optB88-vdW": -2.45, "RPBE": -1.82}}, "top_above_the_products_eV": {"covered": {"rev-vdW-DF2": 0.53, "r²SCAN+rVV10": 0.62, "optB88-vdW": 0.54, "RPBE": 0.51, "range": "0.11 eV, 20% of their mean size (0.09 eV without RPBE)"}, "clean": {"rev-vdW-DF2": 0.34, "r²SCAN+rVV10": 0.45, "optB88-vdW": 0.27, "RPBE": 0.25}}, "reaction_energy_eV": {"covered": {"rev-vdW-DF2": -0.12, "r²SCAN+rVV10": -0.11, "optB88-vdW": -0.09, "RPBE": -0.08, "range": "0.04 eV, of values near zero (0.03 eV without RPBE)", "signs": "agree"}}, "rise_of_the_top_from_the_clean_face_eV": {"rev-vdW-DF2": -0.37, "r²SCAN+rVV10": -0.37, "optB88-vdW": -0.41, "RPBE": -0.16, "range": "0.25 eV, 76% of their mean size (0.04 eV without RPBE)", "signs": "agree"}, "rates": {"about": "By transition-state theory, at kT/h over the highest in free energy of the top and the two sides, with no tunnelling, diffusion or count of equivalent paths. Where two fragments meet, a constant is per site, and is to be multiplied by both coverages. The adsorbate's atoms vibrate harmonically on a rigid slab, with imaginary modes and those under 50 cm⁻¹ raised to that, which understates the entropy of what is loosely bound. They leave out the layer's own vibrations and the entropy of its arrangements.", "°C": [200, 300, 400], "forward": {"rev-vdW-DF2_zero_point_change_to_the_top_eV": -0.06, "rev-vdW-DF2_prefactor_over_the_top_at_300_°C_per_s": "1.3e+13", "log10_rate_constant_per_s": {"rev-vdW-DF2": [9.2, 9.9, 10.5], "r²SCAN+rVV10": [8.2, 9.1, 9.8], "optB88-vdW": [8.9, 9.7, 10.3], "RPBE": [9.1, 9.9, 10.4], "range": [1.0, 0.8, 0.7], "range_without_RPBE": [1.0, 0.8, 0.7]}}, "backward": {"rev-vdW-DF2_zero_point_change_to_the_top_eV": -0.03, "rev-vdW-DF2_prefactor_over_the_top_at_300_°C_per_s": "1.2e+13", "log10_rate_constant_per_s": {"rev-vdW-DF2": [7.7, 8.7, 9.4], "r²SCAN+rVV10": [6.8, 7.9, 8.8], "optB88-vdW": [7.7, 8.7, 9.4], "RPBE": [8.0, 8.9, 9.6], "range": [1.2, 1.0, 0.8], "range_without_RPBE": [0.9, 0.8, 0.6]}}, "from_the_gas": {"about": "Of an ideal gas that is trapped at every collision, and then either leaves or takes this step, on 15 sites a nm².", "collisions_per_site_and_s_at_10_Pa": [11000.0, 9600.0, 8900.0], "log10_chance_per_collision": {"rev-vdW-DF2": [0.0, 0.0, 0.0], "r²SCAN+rVV10": [0.0, 0.0, 0.0], "optB88-vdW": [0.0, 0.0, 0.0], "RPBE": [0.0, 0.0, 0.0], "range": [0.0, 0.0, 0.0], "range_without_RPBE": [0.0, 0.0, 0.0]}}}, "in_rev-vdW-DF2": {"apart": {"AlH(CH3)2*": "Al to 3 Ir; C to 1 Ir; H to 1 Ir", "Al(CH3)2*": "Al to 3 Ir; C to 1 Ir", "H*": "H to 2 Ir"}, "along_the_path": {"before": {"eV_against_the_top_on_the_structures_mesh": -0.15, "parting_Al1–H10_Å": 2.02, "bonded": "Al to 3 Ir; C to 1 Ir; H to 1 Ir"}, "top": {"eV_against_the_top_on_the_structures_mesh": 0.0, "parting_Al1–H10_Å": 2.85, "bonded": "Al to 3 Ir; C to 1 Ir; H to 1 Ir"}, "after": {"eV_against_the_top_on_the_structures_mesh": -0.16, "parting_Al1–H10_Å": 3.38, "bonded": "Al to 3 Ir; C to 1 Ir; H to 2 Ir"}}, "at_the_top": {"bonds_to_the_slab_Å": {"Al1–Ir(l)": [2.47, 2.51, 2.54], "C6–Ir(l)": [2.18], "H10–Ir(l)": [1.61]}, "own_bonds_Å": {"Al1–C2": 1.95, "Al1–C6": 2.29}, "bader_charge_e": 1.09, "bader_charges_e": {"Al1": 2.15, "C2": -0.72, "C6": -0.38}, "work_function_eV": {"the_layer_alone": 5.6, "with_it": 4.92}, "wavenumbers_cm-1": "450i 68 83 90 107 160 166 196 242 285 293 419 632 653 659 690 758 1176 1214 1370 1395 1398 1422 2032 2855 2937 2946 2971 3013 3021", "structure_Å": "Al1 0.00 0.00 4.28; C2 -0.72 0.10 6.09; H3 -1.71 -0.38 6.12; H4 -0.83 1.14 6.42; H5 -0.08 -0.42 6.82; C6 1.95 1.18 4.52; H7 2.95 1.64 4.46; H8 1.30 1.94 4.99; H9 2.09 0.32 5.20; H10 -0.01 -2.81 3.77; Ir(l) -1.09 0.62 2.11; Ir(l) 1.59 0.68 2.43; Ir(l) 0.15 -1.76 2.55"}}, "notes": ["On the clean face, the Al–H distance is already 2.11 Å in the minimum before the saddle, which is past what counts as a bond. "], "doubts": ["Some of these results are doubtful; see the notes after them."], "notes_on_the_results": {"doubts": ["AlH(CH3)2* has a pose 0.18 eV lower in rev-vdW-DF2 that counts as broken, though its Al–H distance is only 2.24 Å, so its energy depends on where a bond is taken to end.", "AlH(CH3)2* is 0.22 eV higher in rev-vdW-DF2 in the lowest pose found with no bond past the usual limit.", "In rev-vdW-DF2 2 of 5 starts of AlH(CH3)2* didn't stay as they were. The lowest of those became Al(CH3)2* + H*, 0.18 eV below the given state, which may be short-lived.", "On PET-MAD 107 of 112 starts of AlH(CH3)2* broke up, so it may split as it lands. Its state is only the lowest that stayed whole.", "In rev-vdW-DF2 2 of 6 starts of Al(CH3)2* didn't stay as they were. The lowest of those became Al(CH3)* + CH3*, 0.53 eV below the given state, which may be short-lived."]}, "run_times": ["a search for a fragment's layers with the learned potential PET-MAD (84 atoms): 1,103 s on 16 vCPUs (AMD EPYC).", "anneals by molecular dynamics, and relaxations with a learned potential, and not DFT (80 atoms): 140 s on one shared H100.", "relaxations with a learned potential, and not DFT (80 atoms): 1 s on one shared H100.", "rev-vdW-DF2 relaxation of a slab in our DFT code, 3 runs (80 atoms): 116 to 182 s each on 16 vCPUs (AMD EPYC, Intel Xeon).", "rev-vdW-DF2 single point on a slab in our DFT code, with a search for lower electronic states, 4 runs (80 to 90 atoms): 33 to 814 s each on 16 vCPUs (AMD EPYC, Intel Xeon).", "a search for a fragment's poses with the learned potential PET-MAD (90 atoms): 1,167 s on 16 vCPUs (Intel Xeon).", "a search for a step's saddles with the learned potential PET-MAD (90 atoms): 1,127 s on 16 vCPUs (AMD EPYC).", "rev-vdW-DF2 search for a saddle and its ends in our DFT code, with the learned potential PET-MAD choosing the steps (90 atoms): 2,363 s on 16 vCPUs (AMD EPYC).", "r²SCAN+rVV10 single point on a slab in our DFT code, with a search for lower electronic states, 2 runs (80 to 90 atoms): 185 to 196 s each on 16 vCPUs (AMD EPYC, Intel Xeon).", "optB88-vdW single point on a slab in our DFT code, with a search for lower electronic states, 2 runs (80 to 90 atoms): 67 s each on 16 vCPUs (AMD EPYC, Intel Xeon).", "RPBE single point on a slab in our DFT code, with a search for lower electronic states, 2 runs (80 to 90 atoms): 55 to 195 s each on 16 vCPUs (Intel Xeon).", "rev-vdW-DF2 force constants of an adsorbate by finite differences in our DFT code, 2 runs (90 atoms): 416 to 442 s each on 16 vCPUs (AMD EPYC)."]}